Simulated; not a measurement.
{"formula": "RbCuF3", "space_group": "I4/mcm", "property": "orbital make-up of the electronic states", "method": {"name": "r²SCAN+U (U = 3 eV on Cu), with Löwdin's projections of the states", "program": "our DFT code", "known_error": "In our tests on eleven compounds of Cr to Ni, VASP's U, which acts on other orbitals than our DFT code's, gave the d states 1 to 9 points more of the valence edge, in one made the lowest empty state another band's, and moved the d states' centre up by up to 0.4 eV and the anion's p down by up to 0.6 in the five where those were compared, while another choice of orbitals often changes a share by 10 to 60% of itself."}, "notes": ["Our DFT code projects the states on free atoms' orbitals, made orthogonal by Löwdin's method, and our own script averages over energy, so counts and shares are approximate.", "A shell's centre is the mean energy of the middle 80% of its filled states, over all its element's atoms, and its marks are the means around their 10% and 90% points. Its count includes its share of the bonds, so a formally empty shell has one too.", "What a shell has below the lowest energy that is counted, as in the 2s bands of N, O and F, is left out, so its count can be short.", "Energies are from the valence-band top, and states are counted down to −12 eV, or −17 for Rb 4p. A shell may have gaps between its marks, so its centre is a mean and needn't be a level. Weight in a distant band can pull a mark far out, and the centre too.", "The U lowers the filled states of the shell that it acts on and raises the empty ones, so these figures depend on its size.", "The shares of the highest filled and the lowest empty state are means over any states that are degenerate with them. Those within 0.3 eV can differ, since a flatter band nearby can outweigh that state.", "The rest of the states lies in shells that aren't named, such as most elements' outer s, or in no orbital, as between the atoms. Most metals' empty p shells aren't projected on, so their neighbours' counts and shares take in part of that weight.", "These states are calculated without spin–orbit coupling, which would split Rb 4p.", "The remaining notes are on the crystal's structure and ground state.", "In our tests on five chlorides and bromides, the gap in r²SCAN with a U was up to 1.5 eV too narrow. We have tested no fluoride, whose gap may be several eV too narrow.", "r²SCAN+U can choose the wrong magnetic order, or give one to a crystal that really has none."], "caution": "The crystal's structure or ground state is in some doubt; see the notes after the results.", "values": {"filled_shells": {"Rb 4p": {"electrons_per_atom": 6.0, "centre_eV": -7.57, "lower_mark_eV": -7.8, "upper_mark_eV": -6.9}, "Cu 3d": {"electrons_per_atom": 9.1, "centre_eV": -2.69, "lower_mark_eV": -4.9, "upper_mark_eV": -0.8}, "F 2p": {"electrons_per_atom": 5.8, "centre_eV": -2.39, "lower_mark_eV": -4.6, "upper_mark_eV": -1.1}}, "shares_within_0.3_eV_of_the_valence_band_top_percent": {"Cu 3d": 49, "F 2p": 47, "the rest": 4}, "shares_within_0.3_eV_of_the_conduction_band_bottom_percent": {"Cu 3d": 77, "F 2p": 19, "the rest": 4}, "shares_of_the_highest_filled_state_percent": {"F 2p": 57, "Cu 3d": 39, "the rest": 4}, "shares_of_the_lowest_empty_state_percent": {"Cu 3d": 79, "F 2p": 16, "the rest": 5}}, "structure": {"cell": {"a": 5.99, "c": 7.91}, "sites": [["Rb", "4a", 0, 0, 0.25], ["Cu", "4d", 0, 0.5, 0], ["F", "4b", 0, 0.5, 0.25], ["F", "8h", 0.2221, 0.7221, 0]], "relaxed_in": "r²SCAN+U (U = 3 eV on Cu)", "starting_structure": "a calculated one from the Materials Project"}, "ground_state": {"method": "r²SCAN+U", "program": "our DFT code", "energy_above_hull_meV_per_atom": 0, "magnetic_order": "antiferromagnetic"}, "notes_on_the_results": {"notes": ["The highest energy at which Rb 4p holds most of the states is −7.23 eV, and the next band begins 1.25 eV above that.", "The remaining notes are on the crystal's structure and ground state.", "The electrons with a U may settle in several states, and this is the lowest that a search found in this cell."]}, "run_times": {"this_property": ["Our DFT code, r²SCAN+U single point with density of states (20 atoms, 100 k-points, 700-point k-mesh for the density of states, spin-polarised): 45 s on 16 vCPUs (AMD EPYC)."]}}